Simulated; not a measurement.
{"formula": "PdTe2O5", "space_group": "C2/c", "property": "lattice thermal conductivity", "of": {"temperature_K": 300}, "method": {"name": "the phonons' Boltzmann equation with three-phonon, four-phonon and isotope scattering, and wave-like tunnelling between branches, on forces from r²SCAN+rVV10", "program": "The DFT code, phono3py 4.13 and FourPhonon 1.3, with our own scripts for the force constants", "known_error": "In our test of r²SCAN+rVV10 near 300 K on 14 crystals of layers or chains, and none of molecules, it was typically a factor of 1.4 from the measured value, and mostly too high."}, "notes": ["The crystal is taken as perfectly ordered, and any mixing of its elements on one kind of site, as in a solid solution, would usually lower the conductivity, and greatly if their masses differ widely.", "The conductivity is a mean over directions, for the perfect lattice as it is at 0 K, whether or not that survives to this temperature.", "The force constants were fitted to the forces in 86 randomly displaced supercells, with Born charges found by perturbation theory with r²SCAN.", "Across weak bonds the value is the least sure: in three layered crystals, other random supercells moved it by 11 to 24%, and the ratio of the best direction to the worst by up to 37%.", "The strongest bonds set the cubic forces' share, which says little of a loosely held atom.", "The carriers' medians are weighted by the heat that each mode carries, and that of the free path needn't be the product of the other two. These medians follow whichever modes still carry the heat, so more scattering can raise them.", "Branches are counted from the lowest at each wavevector.", "The phonons' mesh has 378 wavevectors, and a listed mode's share of the heat is that of all its equivalent wavevectors together. The modes nearest Γ also stand for the longer waves that the mesh misses, so their shares, and those of the lowest frequencies, depend on the mesh.", "Tunnelling between branches is in the conductivity, and is left out of the shares of the heat and of the medians.", "Wavevectors q are in the reciprocal axes of the conventional cell.", "The values leave out spin–orbit coupling."], "caution": "The crystal's structure or ground state is in some doubt; see the notes after the results.", "structure": {"cell": {"a": 12.422, "b": 5.406, "c": 7.456, "beta": 111.59}, "sites": [["Pd", "4a", 0, 0, 0], ["Te", "8f", 0.1546, 0.4616, 0.3411], ["O", "4e", 0, 0.5896, 0.25], ["O", "8f", 0.1307, 0.2402, 0.1363], ["O", "8f", 0.1368, 0.2312, 0.5223]], "relaxed_in": "r²SCAN+rVV10", "starting_structure": "a calculated one from the Open Quantum Materials Database"}, "values": {"conductivity_W_per_m_K": 2.7, "conductivity_by_axis_W_per_m_K": {"a": 2.8, "b": 2.6, "c": 3.1}, "principal_conductivities_W_per_m_K": [2.4, 2.6, 3.2], "isotopically_pure_conductivity_W_per_m_K": 2.7, "conductivity_in_100_nm_grains_W_per_m_K": 2.2, "conductivity_by_axis_within_one_100_nm_grain_W_per_m_K": {"a": 2.2, "b": 2.0, "c": 2.6}, "frequency_below_which_heat_is_carried_in_100_nm_grains_cm-1": {"50%": 56, "90%": 232}, "percent_of_heat_by_the_lowest_three_branches_in_100_nm_grains": 58, "lattice_thermal_diffusivity_mm2_per_s": 1.2, "isochoric_heat_capacity_MJ_per_m3_K": 2.25, "heat_carriers": {"median_free_path_nm": 16, "median_speed_km_per_s": 2.0, "median_lifetime_ps": 7.8, "percent_of_heat_capacity_that_carries_half_the_heat": 1.4}, "frequency_below_which_heat_is_carried_cm-1": {"50%": 47, "90%": 196}, "percent_of_heat_by_frequency_cm-1": {"0 to 50": 55, "50 to 100": 22, "100 to 150": 7, "150 to 200": 5, "200 to 250": 3, "250 to 300": 2, "300 to 350": 1, "over 350": 4}, "percent_of_heat_by_branch": {"1": 17, "2": 26, "3": 23, "4": 5, "5": 3, "6": 2, "7 to 48": 24}, "modes_that_carry_the_most_heat": [{"branch": 3, "at": "q = (0, 1/9, 0)", "equivalent_wavevectors": 2, "frequency_cm-1": 25, "speed_km_per_s": 3.5, "lifetime_ps": 42, "percent_of_heat": 3.2}, {"branch": 3, "at": "q = (0, 1/9, 1/7)", "equivalent_wavevectors": 4, "frequency_cm-1": 35, "speed_km_per_s": 3.5, "lifetime_ps": 17, "percent_of_heat": 2.2}, {"branch": 3, "at": "q = (0, 0, 1/7)", "equivalent_wavevectors": 2, "frequency_cm-1": 24, "speed_km_per_s": 3.4, "lifetime_ps": 28, "percent_of_heat": 1.9}, {"branch": 3, "at": "q = (1/3, 0, −1/7)", "equivalent_wavevectors": 2, "frequency_cm-1": 38, "speed_km_per_s": 3.6, "lifetime_ps": 18, "percent_of_heat": 1.9}, {"branch": 2, "at": "q = (0, 1/9, 0)", "equivalent_wavevectors": 2, "frequency_cm-1": 17, "speed_km_per_s": 2.5, "lifetime_ps": 52, "percent_of_heat": 1.9}, {"branch": 2, "at": "q = (1/3, 1/9, −1/7)", "equivalent_wavevectors": 4, "frequency_cm-1": 27, "speed_km_per_s": 2.2, "lifetime_ps": 26, "percent_of_heat": 1.7}, {"branch": 2, "at": "q = (1/3, 0, 0)", "equivalent_wavevectors": 2, "frequency_cm-1": 22, "speed_km_per_s": 2.2, "lifetime_ps": 43, "percent_of_heat": 1.6}, {"branch": 2, "at": "q = (0, 1/9, 1/7)", "equivalent_wavevectors": 4, "frequency_cm-1": 22, "speed_km_per_s": 2.3, "lifetime_ps": 28, "percent_of_heat": 1.6}], "heat_capacity_weighted_anharmonic_linewidth_percent_of_frequency": 2.5, "cubic_forces_at_classical_thermal_displacements_percent_of_harmonic": 16, "four_phonon_percent_of_heat_carrying_phonons_scattering": 7, "tunnelling_percent_of_conductivity": 10}, "ground_state": {"method": "r²SCAN+rVV10", "program": "dft", "energy_above_hull_meV_per_atom": 72, "magnetic_order": "none"}, "notes_on_the_results": {"notes": ["The direction of the lowest principal value lies 22° from the normal to b and c.", "The conductivity would be 8% higher without four-phonon scattering, and 1% lower in the relaxation-time approximation.", "Our own correction for the longest sound waves, which phono3py's mesh samples poorly, gives 12% of the conductivity.", "The grains' walls are taken to scatter every phonon. The conductivity in grains includes 0.27 W/(m K) of tunnelling, which was calculated again with the walls' scattering added to the modes' widths. The values by axis within one grain include tunnelling.", "Tunnelling isn't calculated again for the mean values without four-phonon scattering and with one isotope of each element, but is held at 0.27 W/(m K).", "By the fitted force constants, the lowest optical mode at Γ is 71 cm⁻¹, moving the atoms mostly along a, with 79% of its kinetic energy on Te and 21% on O; and the lowest mode of the waves that double the cell, at q = (0, 0, 1/2), is 44 cm⁻¹, moving the atoms mostly along a, with 57% of its kinetic energy on Te, 23% on Pd and 20% on O. A mode can be low because its atoms are heavy, so these shares needn't show which atom is held most loosely.", "A separate calculation of its harmonic spectrum, by frozen waves, found no imaginary mode at its own wavevectors.", "The remaining notes are on the crystal's structure and ground state.", "In our tests on compounds of Rh, Ir, Pd, Pt or Au with oxygen or a halogen, so narrow a gap in r²SCAN+rVV10 was typically 45 to 65% narrower than HSE06's, which may itself be too wide."]}, "run_times": {"this_property": ["Drawing of randomly displaced supercells: 2 s on 4 vCPUs (AMD EPYC).", "r²SCAN+rVV10 single point, 90 runs: from 6 s (48 atoms, 6 k-points) to 45 s (80 atoms, 6 k-points) on 16 vCPUs, summing to 26 min.", "r²SCAN DFPT permittivity and Born charges with their ground state (16 atoms, 120 k-points, further k-points of its own for the field's response): 44 s on 16 vCPUs (AMD EPYC).", "phono3py and FourPhonon, phonon Boltzmann transport with three-phonon scattering and randomly sampled four-phonon processes, after a fit of force constants to given forces (16 atoms, 378 three-phonon q-points): 5.0 min on 16 vCPUs (Intel Xeon).", "Together these used 8.4 vCPU-hours."]}}